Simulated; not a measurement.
{"formula": "Fe0.25Al0.75Pt3", "space_group": "Pm-3m", "property": "random alloy", "of": {"alloy": "Fe1-xAlxPt3", "x": 0.75}, "method": {"name": "r²SCAN on a special quasirandom cell of 64 atoms, at 0 K and without the entropy of mixing", "program": "The DFT code, and icet 4.0 for the arrangement", "known_error": "We have no test on such alloys, and in our tests on eight alloys of two metals, the mixing energy missed the measured or fitted one by 17 meV per atom on average, and by 48 in Cu–Au."}, "notes": ["In our tests on metals, r²SCAN made strong magnets' moments 14% too large on average, and gave moments to many that have no magnetic order, which can also shift a mixing energy.", "The cell holds only 4 Fe atoms, so it is a rough stand-in for a random alloy.", "The distances are means over each shared site's 12 nearest atoms.", "The formation energy is relative to fcc Al, ferromagnetic bcc Fe and fcc Pt.", "r²SCAN puts the magnetic metals Cr, Fe and Co too low in energy beside many of their compounds, so one that has been made can seem unstable, most of all where that element is among its competing phases. In our tests, the formation energies of CoSb, Co₂P, Zr₂Co, HfCo₂, FeGe, FeSi and Cr₃Si lay about 0.1 to 0.2 eV per atom above measured ones, but those of Pt's alloys with Cr or Fe (CrPt₃, FePt, FePt₃ and Fe₃Pt) lay about as far below."], "caution": "Some of these results are doubtful; see the notes after them.", "structure": {"cell": {"a": 3.889}, "sites": [[{"Fe": 0.25, "Al": 0.75}, "1a", 0, 0, 0], ["Pt", "3c", 0, 0.5, 0.5]], "relaxed_in": "r²SCAN", "starting_structure": "one between the relaxed FePt3 and Pt3Al, both begun in the structure of FePt3, which is a measured one from the Crystallography Open Database"}, "values": {"mixing_energy_meV_per_atom": 1.8, "interaction_parameter_eV_per_shared_site": 0.037, "formation_energy_eV_per_atom": -0.612, "net_spin_moment_μB_per_atom": null, "mean_sizes_of_spin_moments_in_atomic_spheres_μB": {"Fe": 3.62, "Pt": 0.07}, "density_g_per_cm3": 17.49, "volume_Å3_per_atom": 14.7, "volume_above_vegards_law_percent": 0.1, "mean_nearest_neighbour_distances_Å": {"Fe–Pt": 2.75, "Al–Pt": 2.75}}, "ground_state": {"method": "r²SCAN", "program": "dft", "energy_above_hull_meV_per_atom": 14}, "notes_on_the_results": {"notes": ["By a learned potential, Pt3Al would distort in this structure and gain 8 meV per atom. Its energy and volume leave that out, while the alloy's cell was free to distort, so the mixing energy may be too low, and the departure from Vegard's law may be the distortion's.", "Among measured and predicted phases the hull is of Pt3Al (P4/mbm) and FePt3 (Pm-3m), and lies 12 meV per atom below the end members in this structure, from which the mixing energy is taken.", "The mixing energy takes the end members on the cell's own k-points, and would be 1.7 meV per atom with them on their usual meshes. In our tests on small cells of metals, the k-points left errors of up to 4 meV per atom in the mixing energy.", "The cell's spins were started in the antiferromagnetic order that was found for FePt3. No other start was tried, so a lower state may exist, and a real alloy's spins may be disordered. The mixing energy is taken from each end member's own lowest state, which for Pt3Al has no moments.", "The cell's net moment of 0.16 μB per atom doesn't count as a value, since it depends on how this one arrangement shares the atoms between the two directions of spin.", "The structure is the supercell's average, in FePt3's symmetry, and the atoms lie up to 0.01 Å from its sites. A learned potential took the relaxation's first steps, and DFT finished it.", "Another structure of this formula, one from Alexandria in space group P4/mmm, lies 3 meV per atom below the crystal, which counts as a tie, and has nearly the same volume."]}, "run_times": {"this_property": ["r²SCAN single point, 9 runs: from 4 s (4 atoms, 686 k-points, light settings) to 11 s (8 atoms, 432 k-points, spin-polarised, light settings) on 4 vCPUs, summing to 79 s.", "r²SCAN single point, 3 runs (spin-polarised): from 13 s (16 atoms, 256 k-points, light settings) to 81 s (16 atoms, 864 k-points) on 16 vCPUs, summing to 2.0 min.", "r²SCAN relaxation (4 atoms, 686 k-points, spin-polarised, 5 steps): 7 s on 4 vCPUs (AMD EPYC).", "r²SCAN relaxation, 3 runs (spin-polarised, 5 steps): from 15 s (4 atoms, 3,456 k-points) to 44 s (8 atoms, 300 k-points) on 16 vCPUs, summing to 90 s.", "r²SCAN single point (4 atoms, 686 k-points, spin-polarised, light settings): 10 s on 4 vCPUs (AMD EPYC).", "r²SCAN single point with band energies (8 atoms, 1,728 k-points, bands at 175 k-points, spin-polarised): 30 s on 16 vCPUs (AMD EPYC).", "r²SCAN single point with density of states (8 atoms, 144 k-points, 1,152-point k-mesh for the density of states, spin-polarised): 19 s on 4 vCPUs (AMD EPYC).", "r²SCAN+SOC single point with density of states (8 atoms, 144 k-points, 1,152-point k-mesh for the density of states): 2.0 min on 16 vCPUs (Intel Xeon).", "The learned potential PET-MAD, first guess at the structure, which DFT may not use (4 atoms): 11 s on 4 vCPUs (AMD EPYC).", "r²SCAN single point, 6 runs: from 5 s (4 atoms, 128 k-points, spin-polarised) to 29 s (8 atoms, 1,000 k-points, spin-polarised) on 4 vCPUs (AMD EPYC), summing to 57 s.", "r²SCAN single point (64 atoms, 5×5×5 k-mesh, spin-polarised): 8.3 min on 16 vCPUs (AMD EPYC).", "r²SCAN relaxation, 2 runs (4 atoms): 8 s (686 k-points, 5 steps) and 13 s (3,456 k-points, 4 steps) on 4 vCPUs (AMD EPYC).", "r²SCAN relaxation (64 atoms, 48 k-points, spin-polarised, 4 steps): 4.7 min on 16 vCPUs (AMD EPYC).", "r²SCAN single point with band energies (4 atoms, 686 k-points, bands at 140 k-points): 8 s on 4 vCPUs (AMD EPYC).", "The learned potential PET-OMat, relaxations of the shaken end members, with the choice of their supercell (64 atoms): 41 s on 4 vCPUs (AMD EPYC).", "icet and the learned potential PET-OMat, search for a special quasirandom structure, and its relaxation to start DFT from (64 atoms): 24 s on 4 vCPUs (AMD EPYC).", "Together these used 5.4 vCPU-hours.", "Of these, the runs added for a random alloy's supercell (methods run: r²SCAN, a learned potential) used 4.8 vCPU-hours.", "A calculation may also rest on runs that weren't added for it.", "Its runs, timed or not, include those on its pure end members."]}}